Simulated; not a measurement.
{"formula": "CaLaPuO6", "space_group": "P-31c", "property": "relaxed structure and formation energy", "method": {"name": "r²SCAN+U (U = 1 eV on Pu)", "program": "dft", "known_error": "On 18 oxides and halides of Np and Pu in our tests, each left out of the fit of its elements' energies, it missed measured formation enthalpies by 0.04 eV per atom on average, but, partly against estimated enthalpies, it put some halides 0.05 to 0.27 too low."}, "notes": ["A learned potential took the relaxation's first steps, and DFT finished it. No distortion of lower symmetry was looked for, except any that an order of spins or orbitals brings, so the crystal may be unstable against one.", "The values with spin–orbit coupling rest on a further run, with no atom moved and the spins started along c. All the others leave it out.", "The hull is built from a list of measured and predicted phases of these elements, in the same method. Most of those were relaxed by a learned potential and then loosely by DFT, which in a few left the potential's cell as it was.", "The energies of the metals with a U, and of O₂, F₂ and Cl₂, each have a shift that is fitted to measured formation enthalpies.", "The density takes Pu's mass number as 244.", "The formation energy is relative to fcc Ca, double hcp La, Pu's fitted energy and O₂'s fitted energy.", "Our list of phases has no other structure of this formula, so none was compared.", "The moments on plutonium are the spins alone, without the orbital moment, which opposes the spin and is usually as large or larger. The real moments on plutonium, and their order, may be quite different, or they may vanish.", "Plutonium has no stable isotope, so this crystal is radioactive.", "The formation energy isn't corrected for spin–orbit coupling.", "In our tests on NpO₂ and PuO₂, the gap in r²SCAN+U was 0.9 to 1.4 eV too narrow (against the measured gaps in McCleskey et al., J. Appl. Phys. 113, 013515, 2013).", "With spin–orbit coupling a gap in r²SCAN+U is usually too narrow, so it needn't be nearer the real one than the gap without.", "r²SCAN+U can choose the wrong magnetic order, or give one to a crystal that really has none."], "caution": "Some of these results are doubtful; see the notes after them.", "structure": {"cell": {"a": 5.747, "c": 9.809}, "sites": [["Ca", "2c", "1/3", "2/3", 0.25], ["La", "2b", 0, 0, 0], ["Pu", "2d", "2/3", "1/3", 0.25], ["O", "12i", 0.0423, 0.3764, 0.6376]], "relaxed_in": "r²SCAN+U (U = 1 eV on Pu)", "before_relaxation": {"source": "a calculated one from the Alexandria database", "space_group": "P-31c", "cell": {"a": 5.78, "c": 9.897}, "sites": [["Ca", "2c", "1/3", "2/3", 0.25], ["La", "2b", 0, 0, 0], ["Pu", "2d", "2/3", "1/3", 0.25], ["O", "12i", 0.0427, 0.3746, 0.6375]]}}, "values": {"formation_energy_eV_per_atom": -3.001, "energy_above_hull_meV_per_atom": 71, "band_gap_eV": 2.16, "gap_is_direct": false, "least_direct_gap_eV": 2.19, "density_g_per_cm3": 6.14, "volume_Å3_per_atom": 15.59, "magnetic_order": "antiferromagnetic", "kind_of_order_is_decided_in_this_method": false, "net_moment_μB_per_formula_unit": 0.0, "band_gap_with_spin_orbit_eV": 1.77, "dimensions_of_bonding": 3, "is_polar": false, "nearest_neighbours_Å": {"Pu–O": 2.0, "Ca–O": 2.32, "La–O": 2.46}, "neighbours": {"Ca": "6 O at 2.32 Å [CaO₆ octahedron, angles 73 to 99°]", "La": "6 O at 2.46 Å [LaO₆ octahedron]", "Pu": "6 O at 2.00 Å [PuO₆ octahedron]", "O": "1 Pu at 2.00 Å, 1 Ca at 2.32 Å and 1 La at 2.46 Å"}, "shortest_distances_of_other_pairs_Å": {"Ca–Pu": 3.32}, "lowest_mixture_of_other_formulas": [{"formula": "Ca2Pu2O7", "space_group": "P-1", "share_of_atoms": 0.611, "formation_energy_eV_per_atom": -3.259, "structure_is_by_analogy": true}, {"formula": "La2O2(O2)", "space_group": "C2/m", "share_of_atoms": 0.333, "formation_energy_eV_per_atom": -3.24, "structure_is_by_analogy": true}, {"formula": "O2", "share_of_atoms": 0.056}], "energy_above_that_mixture_meV_per_atom": 71}, "notes_on_the_results": {"notes": ["The lowest orders that were compared lie within 1 meV per magnetic atom of each other, so in this method the crystal would order only below about 10 K, if at all, unless other pairs of spins couple more strongly.", "Through its 6 O, Ca shares edges with 3 Pu, and corners with 6 La. Through its 6 O, La shares corners with 6 Ca and 6 Pu. Through its 6 O, Pu shares edges with 3 Ca, and corners with 6 La.", "The magnetic order is undecided, since the lowest states are too close to rank with confidence.", "The gap depends on the order: in r²SCAN+U and on the same k-points, another state, with a net moment of 1.0 μB per formula unit, has a gap that is 0.06 eV narrower.", "Occupations of the f shells' natural orbitals, out of 1 for each spin, with U = 1 eV on Pu: Pu, majority 0.99, 0.51 × 3, 0.22 × 3 and minority 0.37, 0.35 × 2, 0.20 × 3, 0.00. These 5f orbitals are found without spin–orbit coupling, which would mix them, so the real states are combinations of them.", "The electrons with a U may settle in several states, and this is the lowest that a search found in this cell.", "The band gap is indirect, from Γ to a point near k = (0.3, 0, 0). The least direct gap lies at Γ. Here k is in the reciprocal axes of the conventional cell."]}, "run_times": {"relaxation_and_ground_state": ["The learned potential PET-OMat, first guess at the structure, which DFT may not use (18 atoms): 16 s on 4 vCPUs (AMD EPYC).", "r²SCAN+U single point, 7 runs (18 atoms): from 14 s (32 k-points, light settings) to 68 s (48 k-points, spin-polarised) on 4 vCPUs (Intel Xeon), summing to 4.4 min.", "r²SCAN+U single point, 7 runs (spin-polarised): from 23 s to 37 s (both of those: 36 atoms, 16 k-points, light settings) on 16 vCPUs (Intel Xeon), summing to 3.5 min.", "r²SCAN+U search for the lowest filling of the orbitals, 2 runs (18 atoms, 12 k-points, spin-polarised, light settings): 27 s to 2.5 min each on 4 vCPUs (Intel Xeon).", "r²SCAN+U relaxation (18 atoms, 48 k-points, spin-polarised, 5 steps): 29 s on 16 vCPUs (AMD EPYC).", "r²SCAN+U single point with band energies, 2 runs (18 atoms, 196 k-points, spin-polarised): 53 s (bands at 15 k-points) and 96 s (bands at 51 k-points) on 16 vCPUs (Intel Xeon).", "r²SCAN+U single point with band energies (18 atoms, 32 k-points, bands at 9 k-points, spin-polarised): 2.0 min on 4 vCPUs (Intel Xeon).", "r²SCAN+U+SOC single point with band energies, 2 runs (18 atoms, 32 k-points): 1.9 min (bands at 9 k-points) and 12 min (with a search for the band edges over many further k-points) on 16 vCPUs (Intel Xeon).", "Together these used 6.0 vCPU-hours."]}}